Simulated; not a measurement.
{"step": "SiH3CH3* → CH3* + SiH3*", "covered_by": "N(CH3)2*, 6 in the cell, or 3.9 a nm²", "face": "NbSi₂(10-12)", "about": "Part of a network of reactions for the thermal atomic layer deposition of NbSi2 on itself. The slab was cut from the crystal at rev-vdW-DF2's lattice (a = 4.810, c = 6.607 Å), and is 7.6 Å thick, with its lowest 52% of atoms held and Si outermost. In rev-vdW-DF2 it had the lowest surface energy, by only 1 to 3%, of 24 endings of 6 low-index faces that aren't polar, each in its smallest cell, at chemical potentials midway between those of the film's equilibria with its two neighbouring solids. In rev-vdW-DF2's tests of this slab with Cl, CO and an adatom, a finer k-mesh than the energies' moved an energy of adsorption by up to 0.006 eV (0.5%), a wider cell (where the site was the same) by 0.01 eV (1.0%), and more held layers by 0.03 eV (2.5%), where the percentages are of those energies' mean size.", "method": "Plane-wave PAW DFT in our DFT code. rev-vdW-DF2 made the structures and vibrations, from starts that learned potentials proposed, and r²SCAN+rVV10, optB88-vdW and RPBE are single points on those structures. optB88-vdW is close kin to rev-vdW-DF2, so their agreement shows little. RPBE has no dispersion, so it binds large fragments too weakly, to the slab and to each other. A star marks what is adsorbed. Energies are electronic, with no zero-point energy unless they say so. PET-MAD ran with D3 dispersion. The slab is Nb27Si60, with its lowest 45 atoms held, in a cell of 1.53 nm² by 25 Å, with a dipole correction. Its k-mesh is 2×2 shifted for structures and 3×3 shifted for energies, which are extrapolated from a Gaussian smearing of 0.2 eV. Each energy had a search for lower electronic states. rev-vdW-DF2's also tested for a magnet, and the other methods have spin only where it found one. In a bond or a structure the slab's atoms are marked (s) and the layer's (l), and z is from the slab's highest atom under the layer alone. Atoms count as bonded within 1.22 times the sum of their covalent radii plus 0.1 Å, and hollows of different stacking aren't told apart. Wavenumbers are with the slab held still, so by the reduced mass the stretch of a bond to one of its atoms is too low, by up to about half where that atom is much the lighter. The layer is held still too, so the stretch of a heavy atom's bond to one of its light atoms can be several times too low. The layer's copies are spectators, and whatever the equation names is added to them. Every structure has that same count, which stay whole on the slab but are arranged anew, and its energy is taken against the layer alone, as its own search arranged it, which needn't be the lowest way. What is added can squeeze the spectators into the rest of a small cell, which can cost more than on a wide face at this coverage. Only a metal atom that is added, bare or in a complex, may bond to spectators, and not if one of its ligands is their like. Any other bond to one counts as another species, and so as another step. Whether such a layer would form, or last at a process's temperature, isn't tested here. Each reactant and product is at its lowest found, in a cell of its own with the whole layer. But SiH3CH3* was sought by landing the free molecule, so a lower form may lie behind a barrier. A path may pass through such a form, and the values still count from the given one.", "the_layer_alone_in_rev-vdW-DF2": {"copies_by_their_bonds": {"N to 1 Nb and 1 Si": 3, "N to 1 Si": 3}}, "search": "The learned potential PET-MAD began 18 scans and 40 guesses with the bonds half made, tried tops in 112 further arrangements of the spectators, and refined the lowest. A further search put DFT's top on the clean face among the spectators. DFT tried only the lowest few paths, and a lower one may exist. Moves between sites, of the spectators too, are taken to be faster than the step.", "known_errors": ["Against 15 barriers of small molecules on Ru, Rh, Ir and NiAl, derived from measurements (three are those of functionals that match molecular beams, one of them RPBE), the mean absolute error was 0.41 eV (46% of the mean size) in rev-vdW-DF2, 0.50 (55%) in r²SCAN+rVV10, 0.35 (39%) in optB88-vdW and 0.16 (18%) in RPBE. On average rev-vdW-DF2 put the 7 from the gas 0.56 eV (77%) too low, the 5 splittings on the surface 0.29 eV (31%) too low and the 3 recombinations 0.28 eV (22%) too high. In rev-vdW-DF2, 29 differences between them of over 0.2 eV (0.87 on average) were 58% off, and 86% had the right sign. So rev-vdW-DF2 missed our pass mark (0.2 eV and 25%, with differences under 50% off and 85% right in sign). RPBE met it. Trends between faces are barely tested. No measured case had a halogen, a precursor or a large ligand, or was on Mo or a silicide.", "That check is of clean faces. Among spectators only two values were checked, water's binding among O on Ru and CO's barrier to burning among O on Rh (with 0.44 of a layer, against the measured 0.5), and the mean absolute error was 0.18 eV (20% of the mean size) in rev-vdW-DF2, 0.33 (37%) in r²SCAN+rVV10, 0.18 (21%) in optB88-vdW and 0.27 (30%) in RPBE. These are too few for a pass.", "A lower arrangement may exist. A fragment that is no step's reactant has seldom had such a start.", "Of 161 random states and tops on covered faces, a search twice as long from another seed found one lower by over 0.1 eV for 29 (18%), by 1.12 eV at most, and only a higher one for 25. It found one for 1 of the 2 that had none.", "In 14 random cases with no spin in the narrower cells, VASP's r²SCAN+rVV10 gave the saddles' heights over their two ends within 0.008 eV of this program's on average (1.0% of their mean size), and 0.04 eV at worst."], "outcome": "The top is a saddle that was converged on DFT's forces, with a negative curvature along its mode. DFT relaxations from its two sides gave the structures before and after it. Those could stop at 0.05 eV/Å, so either may be a shelf and no true minimum.", "top_above_the_reactants_eV": {"covered": {"r²SCAN+rVV10": 1.94, "optB88-vdW": 2.36, "RPBE": 2.94}, "clean": {"rev-vdW-DF2": 1.22, "r²SCAN+rVV10": 1.28, "optB88-vdW": 1.29, "RPBE": 1.31}}, "top_above_the_free_molecule_eV": {"covered": {"r²SCAN+rVV10": 1.64, "optB88-vdW": 1.95, "RPBE": 3.16, "signs": "agree"}, "clean": {"rev-vdW-DF2": 0.37, "r²SCAN+rVV10": 0.37, "optB88-vdW": 0.59, "RPBE": 1.21}}, "top_above_the_products_eV": {"covered": {"r²SCAN+rVV10": 2.2, "optB88-vdW": 2.32}, "clean": {"rev-vdW-DF2": 1.62, "r²SCAN+rVV10": 1.78, "RPBE": 1.6}}, "reaction_energy_eV": {"covered": {"rev-vdW-DF2": -0.13, "r²SCAN+rVV10": -0.25, "optB88-vdW": 0.04, "RPBE": 0.9, "range": "1.15 eV, 348% of their mean size (0.29 eV without RPBE)", "signs": "differ"}, "clean": {"rev-vdW-DF2": -0.4, "r²SCAN+rVV10": -0.5, "optB88-vdW": -0.46, "RPBE": -0.29}}, "rise_of_the_top_from_the_clean_face_eV": {"r²SCAN+rVV10": 1.27, "optB88-vdW": 1.37, "RPBE": 1.95, "signs": "agree"}, "rates": {"about": "By transition-state theory, at kT/h over the highest in free energy of the top and the two sides, with no tunnelling, diffusion or count of equivalent paths. Where two fragments meet, a constant is per site, and is to be multiplied by both coverages. The adsorbate's atoms vibrate harmonically on a rigid slab, with imaginary modes and those under 50 cm⁻¹ raised to that, which understates the entropy of what is loosely bound. They leave out the layer's own vibrations and the entropy of its arrangements.", "°C": [200, 300, 400], "forward": {"rev-vdW-DF2_zero_point_change_to_the_top_eV": -0.05, "rev-vdW-DF2_prefactor_over_the_top_at_300_°C_per_s": "1.1e+10", "log10_rate_constant_per_s": {"rev-vdW-DF2": [-11.1, -7.5, -4.9], "r²SCAN+rVV10": [-10.1, -6.6, -4.2], "optB88-vdW": [-14.5, -10.3, -7.3], "RPBE": [-20.7, -15.3, -11.6], "range": [10.6, 8.7, 7.4], "range_without_RPBE": [4.4, 3.7, 3.1]}}, "backward": {"rev-vdW-DF2_zero_point_change_to_the_top_eV": -0.04, "rev-vdW-DF2_prefactor_over_the_top_at_300_°C_per_s": "5.3e+12", "log10_rate_constant_per_s": {"rev-vdW-DF2": [-10.0, -6.0, -3.2], "r²SCAN+rVV10": [-10.2, -6.2, -3.4], "optB88-vdW": [-11.5, -7.3, -4.3], "RPBE": [-8.6, -4.8, -2.2], "range": [2.9, 2.5, 2.1], "range_without_RPBE": [1.5, 1.3, 1.1]}}, "from_the_gas": {"about": "Of an ideal gas that is trapped at every collision, and then either leaves or takes this step, on 15 sites a nm². It assumes a free way to where the path begins, which may be a ready hole in the layer, so the real chance may be orders of magnitude lower.", "collisions_per_site_and_s_at_10_Pa": [12000.0, 11000.0, 10000.0], "log10_chance_per_collision_if_the_way_in_is_free": {"rev-vdW-DF2": [-23.4, -20.1, -17.7], "r²SCAN+rVV10": [-22.3, -19.2, -17.0], "optB88-vdW": [-25.6, -21.9, -19.3], "RPBE": [-38.5, -32.6, -28.4], "range": [16.2, 13.4, 11.4], "range_without_RPBE": [3.3, 2.7, 2.3]}}}, "in_rev-vdW-DF2": {"apart": {"SiH3CH3*": "it lies clear of the slab", "CH3*": "C to 1 Nb and 1 Si; H to 1 Nb", "SiH3*": "Si to 1 Nb and 1 Si; H to 1 Nb"}, "along_the_path": {"before": {"eV_against_the_top_on_the_structures_mesh": -1.21, "parting_C1–Si5_Å": 1.9, "bonded": "Si to 2 Nb and 1 Si; H to 1 Nb (×2)"}, "top": {"eV_against_the_top_on_the_structures_mesh": 0.0, "parting_C1–Si5_Å": 2.24, "bonded": "C to 1 Si; Si to 2 Nb and 2 Si; H to 1 Nb (×2)"}, "after": {"eV_against_the_top_on_the_structures_mesh": -0.73, "parting_C1–Si5_Å": 3.42, "bonded": "C to 1 Si; Si to 2 Nb and 1 Si; H to 1 Nb (×2)"}}, "at_the_top": {"bonds_to_the_slab_Å": {"C1–Si(s)": [2.19], "Si5–Nb(s)": [2.53, 2.63], "Si5–Si(s)": [2.54, 2.76], "H7–Nb(s)": [1.9], "H8–Nb(s)": [1.86]}, "own_bonds_Å": {"C1–H2": 1.1, "C1–H3": 1.1, "C1–H4": 1.1, "C1–Si5": 2.24, "Si5–H6": 1.5, "Si5–H7": 1.7, "Si5–H8": 1.7}, "bader_charge_e": -0.76, "bader_charges_e": {"C1": -0.68, "H2": 0.01, "H3": 0.06, "H4": 0.02, "Si5": 1.55, "H6": -0.64, "H7": -0.56, "H8": -0.53}, "work_function_eV": {"the_layer_alone": 3.46, "with_it": 3.33}, "wavenumbers_cm-1": "313i 165 192 203 262 311 366 453 594 602 666 706 785 1045 1148 1183 1358 1386 1489 1621 2108 2908 2968 3003", "to_the_nearest_spectators_Å": ["H7–H(l) 1.98", "H4–H(l) 2.22", "H3–N(l) 2.28"]}}, "notes": ["SiH3CH3* is bound differently on the clean face (Si to 2 Nb and 1 Si; H to 1 Nb (×2)), so the two faces' values are of unlike states.", "In RPBE the reactant lies above the free molecule at this structure, so barriers and rates from that state mean little there."], "doubts": ["Some of these results are doubtful; see the notes after them."], "notes_on_the_results": {"doubts": ["In rev-vdW-DF2 1 of 5 starts of SiH3CH3* didn't stay as they were. The lowest of those became SiH2CH3* + H*, 0.04 eV above the given state, which may be short-lived.", "The top, with the layer, moves an atom of the slab by about 1.19 Å, so it doesn't simply lie on the face as that was cut."]}, "run_times": ["a search for a fragment's layers with the learned potential PET-MAD (195 atoms): 8,173 s on 16 vCPUs (AMD EPYC).", "anneals by molecular dynamics, and relaxations with a learned potential, and not DFT (141 atoms): 118 s on one shared H100.", "relaxations with a learned potential, and not DFT (141 atoms): 2 s on one shared H100.", "rev-vdW-DF2 relaxation of a slab in our DFT code, 5 runs (141 atoms): 140 to 389 s each on 16 vCPUs (AMD EPYC, Intel Xeon).", "rev-vdW-DF2 single point on a slab in our DFT code, with a search for lower electronic states, 3 runs (141 to 149 atoms): 25 to 500 s each on 16 vCPUs (AMD EPYC, Intel Xeon).", "a search for a fragment's poses with the learned potential PET-MAD (95 atoms): 298 s on 16 vCPUs (Intel Xeon).", "a search for a step's saddles with the learned potential PET-MAD, 3 runs (95 to 149 atoms): 929 to 4,328 s each on 16 vCPUs (AMD EPYC, Intel Xeon).", "a search for a fragment's poses among spectators with the learned potential PET-MAD (149 atoms): 1,263 s on 16 vCPUs (AMD EPYC).", "rev-vdW-DF2 search for a saddle and its ends in our DFT code, with the learned potential PET-MAD choosing the steps, 2 runs (149 atoms): 957 to 1,573 s each on 16 vCPUs (Intel Xeon).", "r²SCAN+rVV10 single point on a slab in our DFT code, with a search for lower electronic states, 2 runs (141 to 149 atoms): 207 to 319 s each on 16 vCPUs (AMD EPYC, Intel Xeon).", "optB88-vdW single point on a slab in our DFT code, with a search for lower electronic states, 2 runs (141 to 149 atoms): 76 to 140 s each on 16 vCPUs (AMD EPYC, Intel Xeon).", "RPBE single point on a slab in our DFT code, with a search for lower electronic states, 2 runs (141 to 149 atoms): 77 to 101 s each on 16 vCPUs (AMD EPYC, Intel Xeon).", "rev-vdW-DF2 force constants of an adsorbate by finite differences in our DFT code, 2 runs (149 atoms): 562 to 590 s each on 16 vCPUs (Intel Xeon)."]}